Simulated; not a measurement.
{"material": "amorphous Si₀.₈Hf₀.₂O₂ on SiGe", "family": "amorphous insulators on silicon, germanium and other cubic channels", "design": {"channel": "SiGe", "host": "Si", "guest": "Hf", "share": 0.2, "nitrogen": 0}, "what": "one periodic stack of amorphous Si₀.₈Hf₀.₂O₂ and SiGe(001), with two interfaces", "formula": "Hf9Ge44O106Si80", "method": "A stack is periodic, with two abrupt interfaces on SiGe(001), and has no native oxide, interlayer, hydrogen or fixed charge. The insulator has just enough extra anions to take the electrons of the faces' cut bonds. The channel is an unstrained, ordered cell of eight atoms, and not a random alloy. The insulator was melted and quenched between the faces by the learned potential PET-MAD, with every mass set to 25 u, under restraints that keep the channel whole, its back bonds free of anions, the anions apart and the film unpolarised. Then r²SCAN relaxed it for up to about eight steps at one k-point, with the channel's inner planes held, and lined up the two sides by the potentials at their atoms. The insulator's edges are medians over 6 cells of the glass alone, which PET-MAD quenched and r²SCAN relaxed. They are from PBE0 with 1/ε∞ of exact exchange, in one snapshot of PET-MAD's zero-point and 300 K vibrations. The channel's edges are HSE06's at r²SCAN's lattice, with the valence edge raised as spin–orbit coupling raises r²SCAN's. The code is our DFT code, but for the channel's lattice and spin–orbit shift and the glass's ε∞, which are VASP's.", "check_against_measurements": {"summary": "This method failed its check, against internal photoemission from one group on 12 channels and photoemission from seven groups on silicon. Between channels, a change in the insulator's conduction edge over the channel's valence edge was 0.68 eV off (root mean square), where 0.5 was allowed and predicting no change gives 0.70. A change of insulator was 0.69 eV off for electrons, against 0.64, and 0.87 for holes, against 0.92. Without silica, both were about twice as far off as predicting no change. Against internal photoemission, the conduction edges of insulators other than silica lay 0.5 eV too low on silicon, on average, and 0.5 eV too high on germanium. Barriers for holes were 0.7 eV too high on average, and Al₂O₃'s and HfO₂'s on silicon 0.9 to 2.3 eV too high. Nine of the alloy channels weren't compared, SiGe among them. The channel's gap, which the barrier for electrons subtracts, is unchecked, as are the density, the permittivity and the bonds.", "properties": {}}, "caveats": ["The potential feels no long-range field, and it sets where the ions near the interface end up, and so the interface's dipole. Melting eight pairs again in r²SCAN moved their mean barriers by up to 0.7 eV, and the standard errors leave that out.", "A stack has a gap if r²SCAN gives it over 0.3 eV at its one k-point. The others are averaged in, and the mean is unsound if they are the majority.", "By our own rule, a cell is partly crystallised if its cations' strongest Bragg peak is over half a perfect crystal's. Glassy ones have 0.15 to 0.4 of it, and some lie between.", "The hybrid's gaps of these glasses can miss those of real films by about 2 eV either way. Silica's is 9.9 eV against a measured 8.9 (Afanas'ev and Stesmans, 2000)."], "this_stack": {"electron_barrier_ev": 3.331, "hole_barrier_ev": 4.745, "r2scan_gap_at_one_k_point_ev": 0.382}, "mean_of_all_stacks": {"electron_barrier_ev": 3.393, "hole_barrier_ev": 4.682, "percent_with_a_gap": 90.0}, "partly_crystallised": false, "strongest_bragg_peak_of_the_cations": 0.247, "mean_atom_of_the_channel_faces": {"bonds_to_insulator_anions": 2.0, "bonds_to_insulator_cations": 0.0, "bonds_along_the_face": 0.0, "share_with_under_four_bonds": 0.125}, "largest_force_left_ev_angstrom": 0.02, "quench_ps": 13.8, "structure_from_learned_potential": {"lattice_angstrom": [[11.106, 0.0, 0.0], [0.0, 11.106, 0.0], [0.0, 0.0, 33.21]], "sites_fractional": [["Si", 0.9736, 0.9711, 0.4149], ["Ge", 0.2855, 0.2824, 0.4171], ["Si", 0.0416, 0.493, 0.4455], ["Ge", 0.2678, 0.7422, 0.4164], ["Si", 0.5351, 0.012, 0.4218], ["Ge", 0.7433, 0.2181, 0.4123], ["Si", 0.5016, 0.4824, 0.4192], ["Ge", 0.7775, 0.737, 0.4137], ["Si", 0.1181, 0.3901, 0.383], ["Ge", 0.3894, 0.1206, 0.3799], ["Si", 0.1272, 0.8723, 0.3783], ["Ge", 0.3894, 0.6126, 0.375], ["Si", 0.6289, 0.3726, 0.3761], ["Ge", 0.8855, 0.114, 0.3709], ["Si", 0.624, 0.8657, 0.3788], ["Ge", 0.9024, 0.5949, 0.3751], ["Si", 0.0079, 0.2561, 0.3363], ["Ge", 0.2507, 0.0034, 0.337], ["Si", 0.0052, 0.7464, 0.3354], ["Ge", 0.2431, 0.5004, 0.3355], ["Si", 0.5049, 0.2482, 0.3352], ["Ge", 0.7435, 0.9933, 0.3337], ["Si", 0.504, 0.7502, 0.3347], ["Ge", 0.7491, 0.5012, 0.334], ["Si", 0.1223, 0.125, 0.2926], ["Ge", 0.3778, 0.375, 0.2926], ["Si", 0.1223, 0.625, 0.2926], ["Ge", 0.3778, 0.875, 0.2926], ["Si", 0.6223, 0.125, 0.2926], ["Ge", 0.8778, 0.375, 0.2926], ["Si", 0.6223, 0.625, 0.2926], ["Ge", 0.8778, 0.875, 0.2926], ["Si", 0.0027, 0.0, 0.2508], ["Ge", 0.2472, 0.25, 0.2508], ["Si", 0.0027, 0.5, 0.2508], ["Ge", 0.2472, 0.75, 0.2508], ["Si", 0.5027, 0.0, 0.2508], ["Ge", 0.7472, 0.25, 0.2508], ["Si", 0.5027, 0.5, 0.2508], ["Ge", 0.7472, 0.75, 0.2508], ["Si", 0.1223, 0.375, 0.209], ["Ge", 0.3778, 0.125, 0.209], ["Si", 0.1223, 0.875, 0.209], ["Ge", 0.3778, 0.625, 0.209], ["Si", 0.6223, 0.375, 0.209], ["Ge", 0.8778, 0.125, 0.209], ["Si", 0.6223, 0.875, 0.209], ["Ge", 0.8778, 0.625, 0.209], ["Si", 0.0027, 0.25, 0.1672], ["Ge", 0.2472, 0.0, 0.1672], ["Si", 0.0027, 0.75, 0.1672], ["Ge", 0.2472, 0.5, 0.1672], ["Si", 0.5027, 0.25, 0.1672], ["Ge", 0.7472, 0.0, 0.1672], ["Si", 0.5027, 0.75, 0.1672], ["Ge", 0.7472, 0.5, 0.1672], ["Si", 0.1223, 0.125, 0.1254], ["Ge", 0.3778, 0.375, 0.1254], ["Si", 0.1223, 0.625, 0.1254], ["Ge", 0.3778, 0.875, 0.1254], ["Si", 0.6223, 0.125, 0.1254], ["Ge", 0.8778, 0.375, 0.1254], ["Si", 0.6223, 0.625, 0.1254], ["Ge", 0.8778, 0.875, 0.1254], ["Si", 0.9946, 0.011, 0.0815], ["Ge", 0.2392, 0.2542, 0.0822], ["Si", 0.9997, 0.5044, 0.0857], ["Ge", 0.2447, 0.7562, 0.083], ["Si", 0.5039, 0.9995, 0.083], ["Ge", 0.7369, 0.2525, 0.0824], ["Si", 0.4944, 0.5018, 0.0847], ["Ge", 0.7417, 0.7603, 0.0841], ["Si", 0.1046, 0.3838, 0.0404], ["Ge", 0.4008, 0.1517, 0.0448], ["Si", 0.1134, 0.8815, 0.0416], ["Ge", 0.3799, 0.6305, 0.0423], ["Si", 0.5863, 0.3606, 0.0422], ["Ge", 0.8718, 0.1425, 0.037], ["Si", 0.6217, 0.8753, 0.0372], ["Ge", 0.8788, 0.6366, 0.0474], ["Si", 0.9446, 0.3129, 0.997], ["Ge", 0.2507, 0.0283, 0.0122], ["Si", 0.0078, 0.7393, 0.0014], ["Ge", 0.2188, 0.5346, 0.0043], ["Si", 0.5345, 0.2562, 0.9748], ["Ge", 0.7244, 0.0328, 0.995], ["Si", 0.5325, 0.7121, 0.9988], ["Ge", 0.7278, 0.5055, 0.0194], ["O", 0.6438, 0.3871, 0.7365], ["O", 0.3787, 0.2763, 0.8228], ["O", 0.7186, 0.9072, 0.7881], ["O", 0.4, 0.3883, 0.4342], ["Hf", 0.5309, 0.4794, 0.6094], ["Si", 0.6744, 0.9322, 0.9133], ["Hf", 0.0104, 0.0527, 0.5986], ["O", 0.8744, 0.0345, 0.7482], ["O", 0.9179, 0.436, 0.4653], ["O", 0.8568, 0.3644, 0.8985], ["O", 0.2602, 0.2672, 0.7496], ["Si", 0.8573, 0.9096, 0.7727], ["O", 0.467, 0.0296, 0.6954], ["Si", 0.8495, 0.7508, 0.9264], ["O", 0.6106, 0.1682, 0.6434], ["O", 0.3564, 0.7662, 0.4605], ["O", 0.0781, 0.4588, 0.9117], ["O", 0.8148, 0.5136, 0.8221], ["O", 0.8718, 0.8683, 0.4207], ["O", 0.3341, 0.9829, 0.9566], ["O", 0.6624, 0.1266, 0.7242], ["O", 0.9313, 0.7977, 0.9649], ["Si", 0.0017, 0.3862, 0.6136], ["O", 0.1572, 0.1445, 0.6121], ["Si", 0.0324, 0.9558, 0.5003], ["O", 0.7787, 0.5969, 0.549], ["O", 0.6318, 0.6059, 0.9857], ["Si", 0.9193, 0.5865, 0.5615], ["O", 0.301, 0.7668, 0.8217], ["O", 0.2762, 0.0927, 0.5361], ["O", 0.6234, 0.4042, 0.5154], ["O", 0.3852, 0.8757, 0.5327], ["O", 0.6221, 0.91, 0.5912], ["O", 0.6942, 0.9441, 0.8653], ["O", 0.4256, 0.0899, 0.5981], ["Hf", 0.7903, 0.2915, 0.6408], ["O", 0.4949, 0.9535, 0.4647], ["O", 0.5316, 0.5884, 0.5601], ["O", 0.1846, 0.6433, 0.6477], ["O", 0.6344, 0.4066, 0.6583], ["O", 0.1984, 0.3897, 0.8161], ["O", 0.3908, 0.4621, 0.7591], ["Si", 0.9953, 0.3382, 0.9089], ["Si", 0.5356, 0.1804, 0.5991], ["Si", 0.4093, 0.8093, 0.7925], ["O", 0.0264, 0.6425, 0.4474], ["O", 0.1124, 0.6474, 0.9871], ["Si", 0.5748, 0.6848, 0.6805], ["O", 0.6853, 0.7203, 0.8367], ["Si", 0.8449, 0.6863, 0.7141], ["Si", 0.7327, 0.9384, 0.6218], ["O", 0.3724, 0.7809, 0.6081], ["O", 0.5197, 0.5614, 0.6998], ["Si", 0.3999, 0.9028, 0.7061], ["O", 0.9957, 0.0286, 0.5404], ["O", 0.5304, 0.95, 0.9194], ["O", 0.557, 0.7582, 0.5104], ["Si", 0.6913, 0.5749, 0.8365], ["Si", 0.2976, 0.127, 0.9415], ["Si", 0.6013, 0.0719, 0.6839], ["O", 0.9657, 0.6736, 0.5974], ["Si", 0.3262, 0.3779, 0.7251], ["Si", 0.4494, 0.8367, 0.4896], ["O", 0.8286, 0.2242, 0.4567], ["O", 0.6011, 0.1358, 0.9901], ["O", 0.4627, 0.6848, 0.7747], ["O", 0.2379, 0.6215, 0.8876], ["Si", 0.4126, 0.8769, 0.9325], ["O", 0.4511, 0.7674, 0.9618], ["O", 0.141, 0.4102, 0.6264], ["Si", 0.9333, 0.7651, 0.6334], ["Hf", 0.2174, 0.8144, 0.6331], ["O", 0.0449, 0.0154, 0.8712], ["O", 0.6279, 0.1855, 0.5603], ["O", 0.9495, 0.8372, 0.4962], ["O", 0.9436, 0.8976, 0.8122], ["O", 0.0146, 0.0277, 0.4579], ["Si", 0.9377, 0.699, 0.4834], ["O", 0.6427, 0.524, 0.8787], ["O", 0.237, 0.4536, 0.6965], ["O", 0.6793, 0.9603, 0.6671], ["O", 0.9018, 0.8219, 0.8875], ["O", 0.1772, 0.1456, 0.8187], ["O", 0.632, 0.1155, 0.4313], ["O", 0.9967, 0.2751, 0.9536], ["O", 0.1935, 0.1385, 0.976], ["Si", 0.56, 0.4202, 0.6999], ["Si", 0.6906, 0.3147, 0.5462], ["O", 0.1114, 0.7965, 0.8608], ["Si", 0.219, 0.4971, 0.912], ["O", 0.8575, 0.5557, 0.7349], ["O", 0.6089, 0.3481, 0.9472], ["Si", 0.9017, 0.3041, 0.4883], ["O", 0.8319, 0.4105, 0.9862], ["O", 0.2749, 0.8949, 0.6818], ["O", 0.4025, 0.5234, 0.8324], ["O", 0.7104, 0.7991, 0.93], ["Si", 0.1703, 0.3197, 0.497], ["O", 0.842, 0.6079, 0.9274], ["O", 0.0532, 0.2471, 0.8771], ["O", 0.707, 0.7045, 0.6992], ["O", 0.2997, 0.396, 0.8892], ["O", 0.7941, 0.6807, 0.4689], ["Hf", 0.7832, 0.4333, 0.7687], ["O", 0.834, 0.2624, 0.7657], ["O", 0.2418, 0.2335, 0.4653], ["O", 0.4873, 0.7934, 0.6927], ["O", 0.5706, 0.5604, 0.4526], ["O", 0.8246, 0.2952, 0.5292], ["Si", 0.8063, 0.1574, 0.733], ["O", 0.6083, 0.5214, 0.7981], ["Si", 0.248, 0.2591, 0.7983], ["O", 0.1714, 0.9106, 0.5024], ["O", 0.3653, 0.4996, 0.63], ["O", 0.7516, 0.0229, 0.9415], ["O", 0.459, 0.3088, 0.5965], ["Si", 0.4646, 0.5473, 0.7889], ["O", 0.2329, 0.3315, 0.5401], ["Si", 0.6519, 0.8601, 0.8278], ["O", 0.4117, 0.2147, 0.9497], ["O", 0.9494, 0.246, 0.608], ["O", 0.9018, 0.4277, 0.647], ["Si", 0.2569, 0.9512, 0.54], ["O", 0.1896, 0.916, 0.5814], ["O", 0.8004, 0.8106, 0.6239], ["Hf", 0.6421, 0.5834, 0.509], ["O", 0.6967, 0.3796, 0.5904], ["O", 0.247, 0.1228, 0.8963], ["Si", 0.9974, 0.8837, 0.857], ["Hf", 0.5181, 0.7698, 0.579], ["O", 0.3741, 0.8934, 0.7547], ["O", 0.2756, 0.4953, 0.9567], ["O", 0.0273, 0.8801, 0.6323], ["Hf", 0.7349, 0.4618, 0.9241], ["O", 0.441, 0.3331, 0.6986], ["O", 0.8284, 0.0446, 0.612], ["O", 0.5772, 0.6621, 0.6313], ["O", 0.8459, 0.2045, 0.6888], ["Hf", 0.2891, 0.208, 0.5805], ["O", 0.328, 0.834, 0.8965], ["O", 0.9366, 0.6994, 0.6765], ["Si", 0.232, 0.5058, 0.6498], ["O", 0.9722, 0.4549, 0.5718], ["O", 0.1525, 0.4523, 0.4746], ["O", 0.9885, 0.624, 0.5208], ["O", 0.5084, 0.8743, 0.8211], ["Si", 0.1306, 0.1307, 0.8654], ["Si", 0.2464, 0.7519, 0.8664], ["O", 0.8806, 0.7929, 0.7452], ["O", 0.0354, 0.262, 0.5002], ["Si", 0.3258, 0.4032, 0.8418]]}, "structure_after_r2scan": {"lattice_angstrom": [[11.106, 0.0, 0.0], [0.0, 11.106, 0.0], [0.0, 0.0, 33.21]], "sites_fractional": [["Si", 0.9777, 0.968, 0.4136], ["Ge", 0.2952, 0.2749, 0.4166], ["Si", 0.0576, 0.4793, 0.4447], ["Ge", 0.28, 0.7447, 0.414], ["Si", 0.5435, 0.0068, 0.4198], ["Ge", 0.7493, 0.2151, 0.4111], ["Si", 0.5089, 0.4763, 0.4178], ["Ge", 0.7893, 0.7334, 0.4112], ["Si", 0.1272, 0.381, 0.3835], ["Ge", 0.3945, 0.1147, 0.3792], ["Si", 0.1281, 0.8685, 0.3771], ["Ge", 0.394, 0.6067, 0.374], ["Si", 0.6352, 0.3684, 0.3754], ["Ge", 0.89, 0.112, 0.3699], ["Si", 0.6303, 0.8584, 0.3782], ["Ge", 0.9087, 0.5876, 0.3732], ["Si", 0.0098, 0.2563, 0.3358], ["Ge", 0.2523, 0.0019, 0.3363], ["Si", 0.0029, 0.7444, 0.3343], ["Ge", 0.2429, 0.498, 0.3352], ["Si", 0.5061, 0.2469, 0.3348], ["Ge", 0.7444, 0.9922, 0.3332], ["Si", 0.5037, 0.7504, 0.3341], ["Ge", 0.7488, 0.5016, 0.3332], ["Si", 0.1223, 0.125, 0.2926], ["Ge", 0.3778, 0.375, 0.2926], ["Si", 0.1223, 0.625, 0.2926], ["Ge", 0.3778, 0.875, 0.2926], ["Si", 0.6223, 0.125, 0.2926], ["Ge", 0.8778, 0.375, 0.2926], ["Si", 0.6223, 0.625, 0.2926], ["Ge", 0.8778, 0.875, 0.2926], ["Si", 0.0027, 0.0, 0.2508], ["Ge", 0.2472, 0.25, 0.2508], ["Si", 0.0027, 0.5, 0.2508], ["Ge", 0.2472, 0.75, 0.2508], ["Si", 0.5027, 0.0, 0.2508], ["Ge", 0.7472, 0.25, 0.2508], ["Si", 0.5027, 0.5, 0.2508], ["Ge", 0.7472, 0.75, 0.2508], ["Si", 0.1223, 0.375, 0.209], ["Ge", 0.3778, 0.125, 0.209], ["Si", 0.1223, 0.875, 0.209], ["Ge", 0.3778, 0.625, 0.209], ["Si", 0.6223, 0.375, 0.209], ["Ge", 0.8778, 0.125, 0.209], ["Si", 0.6223, 0.875, 0.209], ["Ge", 0.8778, 0.625, 0.209], ["Si", 0.0027, 0.25, 0.1672], ["Ge", 0.2472, 0.0, 0.1672], ["Si", 0.0027, 0.75, 0.1672], ["Ge", 0.2472, 0.5, 0.1672], ["Si", 0.5027, 0.25, 0.1672], ["Ge", 0.7472, 0.0, 0.1672], ["Si", 0.5027, 0.75, 0.1672], ["Ge", 0.7472, 0.5, 0.1672], ["Si", 0.1223, 0.125, 0.1254], ["Ge", 0.3778, 0.375, 0.1254], ["Si", 0.1223, 0.625, 0.1254], ["Ge", 0.3778, 0.875, 0.1254], ["Si", 0.6223, 0.125, 0.1254], ["Ge", 0.8778, 0.375, 0.1254], ["Si", 0.6223, 0.625, 0.1254], ["Ge", 0.8778, 0.875, 0.1254], ["Si", 0.9948, 0.0112, 0.0819], ["Ge", 0.2377, 0.2532, 0.0825], ["Si", 0.9998, 0.5056, 0.0855], ["Ge", 0.2462, 0.7566, 0.0834], ["Si", 0.5038, 0.9989, 0.0837], ["Ge", 0.7378, 0.2508, 0.0813], ["Si", 0.495, 0.4999, 0.0836], ["Ge", 0.7438, 0.7597, 0.0837], ["Si", 0.1089, 0.3864, 0.0401], ["Ge", 0.4111, 0.1584, 0.0458], ["Si", 0.1188, 0.8861, 0.0419], ["Ge", 0.3831, 0.6337, 0.042], ["Si", 0.5892, 0.3599, 0.0397], ["Ge", 0.8764, 0.1428, 0.0355], ["Si", 0.6238, 0.8778, 0.0369], ["Ge", 0.885, 0.6409, 0.0459], ["Si", 0.9526, 0.3141, 0.9966], ["Ge", 0.2528, 0.0437, 0.0178], ["Si", 0.0188, 0.7436, 0.0012], ["Ge", 0.225, 0.5361, 0.0041], ["Si", 0.5497, 0.2642, 0.973], ["Ge", 0.7284, 0.0334, 0.9939], ["Si", 0.5365, 0.716, 0.9983], ["Ge", 0.7342, 0.5087, 0.0193], ["O", 0.6646, 0.3803, 0.735], ["O", 0.4036, 0.2756, 0.8228], ["O", 0.7393, 0.9056, 0.7851], ["O", 0.4054, 0.385, 0.433], ["Hf", 0.5504, 0.4697, 0.6077], ["Si", 0.6896, 0.9289, 0.9105], ["Hf", 0.0273, 0.0411, 0.5966], ["O", 0.8962, 0.0277, 0.7447], ["O", 0.932, 0.4259, 0.4644], ["O", 0.8766, 0.3648, 0.8966], ["O", 0.2822, 0.265, 0.7505], ["Si", 0.8783, 0.905, 0.7704], ["O", 0.4855, 0.0211, 0.6933], ["Si", 0.8686, 0.7508, 0.9251], ["O", 0.6278, 0.1592, 0.6413], ["O", 0.3692, 0.7603, 0.458], ["O", 0.1005, 0.4513, 0.9093], ["O", 0.8398, 0.5131, 0.8195], ["O", 0.8695, 0.8723, 0.42], ["O", 0.3608, 0.9879, 0.9548], ["O", 0.6824, 0.1192, 0.7218], ["O", 0.9448, 0.802, 0.964], ["Si", 0.0212, 0.3761, 0.6114], ["O", 0.1751, 0.1276, 0.6113], ["Si", 0.0468, 0.9473, 0.4975], ["O", 0.7964, 0.5828, 0.5471], ["O", 0.6365, 0.6106, 0.9864], ["Si", 0.9372, 0.5757, 0.5595], ["O", 0.3275, 0.7609, 0.8209], ["O", 0.2936, 0.0824, 0.5355], ["O", 0.6413, 0.3933, 0.5125], ["O", 0.3992, 0.8653, 0.5305], ["O", 0.6383, 0.9015, 0.5889], ["O", 0.7179, 0.9424, 0.8629], ["O", 0.4423, 0.0795, 0.5973], ["Hf", 0.8098, 0.276, 0.637], ["O", 0.5057, 0.9481, 0.4632], ["O", 0.5504, 0.5787, 0.5582], ["O", 0.2033, 0.6328, 0.6457], ["O", 0.654, 0.3958, 0.6562], ["O", 0.2228, 0.3881, 0.8172], ["O", 0.4124, 0.4607, 0.7576], ["Si", 0.0136, 0.3341, 0.9081], ["Si", 0.5517, 0.1706, 0.5972], ["Si", 0.4323, 0.8043, 0.7908], ["O", 0.0434, 0.6294, 0.4453], ["O", 0.1205, 0.6495, 0.9862], ["Si", 0.5946, 0.6773, 0.6782], ["O", 0.7075, 0.7188, 0.8331], ["Si", 0.863, 0.6803, 0.7124], ["Si", 0.7489, 0.9311, 0.6193], ["O", 0.3891, 0.7687, 0.6054], ["O", 0.5411, 0.5532, 0.6972], ["Si", 0.4181, 0.894, 0.7038], ["O", 0.0093, 0.0147, 0.5386], ["O", 0.5448, 0.9382, 0.9126], ["O", 0.5711, 0.7491, 0.5078], ["Si", 0.7163, 0.5736, 0.8342], ["Si", 0.3151, 0.1266, 0.9431], ["Si", 0.6198, 0.0635, 0.6819], ["O", 0.9821, 0.6634, 0.5955], ["Si", 0.3478, 0.373, 0.7248], ["Si", 0.4639, 0.829, 0.4874], ["O", 0.8348, 0.2173, 0.4558], ["O", 0.6082, 0.1382, 0.9876], ["O", 0.4888, 0.6806, 0.7733], ["O", 0.2569, 0.6178, 0.8858], ["Si", 0.425, 0.8781, 0.9301], ["O", 0.4612, 0.7671, 0.9595], ["O", 0.1599, 0.3991, 0.6255], ["Si", 0.95, 0.7561, 0.631], ["Hf", 0.2354, 0.8032, 0.6307], ["O", 0.0749, 0.0051, 0.8699], ["O", 0.6429, 0.175, 0.5581], ["O", 0.9698, 0.826, 0.4913], ["O", 0.9625, 0.8977, 0.8104], ["O", 0.0233, 0.0234, 0.4563], ["Si", 0.9538, 0.6868, 0.4808], ["O", 0.6677, 0.5237, 0.8763], ["O", 0.2579, 0.4454, 0.6953], ["O", 0.697, 0.9518, 0.6648], ["O", 0.9256, 0.818, 0.8861], ["O", 0.2008, 0.1447, 0.8194], ["O", 0.6366, 0.1134, 0.4295], ["O", 0.0092, 0.2766, 0.9536], ["O", 0.2052, 0.136, 0.9758], ["Si", 0.5814, 0.4119, 0.6982], ["Si", 0.706, 0.3037, 0.5438], ["O", 0.1285, 0.7845, 0.8541], ["Si", 0.2394, 0.4951, 0.9114], ["O", 0.8742, 0.5486, 0.7326], ["O", 0.6257, 0.3489, 0.9434], ["Si", 0.9146, 0.2933, 0.4867], ["O", 0.8407, 0.4109, 0.985], ["O", 0.2941, 0.8854, 0.6789], ["O", 0.4287, 0.5206, 0.8314], ["O", 0.7293, 0.7969, 0.9268], ["Si", 0.1832, 0.3079, 0.4966], ["O", 0.8618, 0.6076, 0.9274], ["O", 0.0661, 0.2372, 0.8771], ["O", 0.7255, 0.7005, 0.6974], ["O", 0.3273, 0.3975, 0.8898], ["O", 0.8099, 0.6699, 0.4673], ["Hf", 0.8036, 0.4271, 0.7674], ["O", 0.8545, 0.256, 0.7628], ["O", 0.2584, 0.2238, 0.4654], ["O", 0.5056, 0.7851, 0.69], ["O", 0.5791, 0.5524, 0.4516], ["O", 0.8417, 0.2836, 0.5285], ["Si", 0.8266, 0.1504, 0.7303], ["O", 0.6332, 0.5158, 0.7959], ["Si", 0.272, 0.2576, 0.7994], ["O", 0.1873, 0.9067, 0.499], ["O", 0.3843, 0.4892, 0.6284], ["O", 0.7577, 0.0222, 0.9403], ["O", 0.4763, 0.2994, 0.5945], ["Si", 0.4888, 0.5431, 0.7876], ["O", 0.2414, 0.3178, 0.5405], ["Si", 0.6741, 0.8595, 0.8253], ["O", 0.4204, 0.2253, 0.9519], ["O", 0.9715, 0.2352, 0.6051], ["O", 0.9175, 0.4155, 0.6435], ["Si", 0.2714, 0.941, 0.5376], ["O", 0.2039, 0.9014, 0.5784], ["O", 0.8188, 0.8046, 0.6205], ["Hf", 0.659, 0.5732, 0.5066], ["O", 0.7121, 0.3684, 0.588], ["O", 0.2663, 0.1274, 0.8973], ["Si", 0.0194, 0.8779, 0.8546], ["Hf", 0.535, 0.7602, 0.5764], ["O", 0.3927, 0.8841, 0.7523], ["O", 0.2879, 0.499, 0.9569], ["O", 0.0443, 0.8706, 0.6302], ["Hf", 0.7561, 0.4612, 0.9227], ["O", 0.4615, 0.3258, 0.6981], ["O", 0.8429, 0.0401, 0.6098], ["O", 0.5971, 0.6541, 0.6291], ["O", 0.8655, 0.195, 0.6857], ["Hf", 0.3045, 0.1964, 0.58], ["O", 0.3328, 0.8356, 0.8958], ["O", 0.9528, 0.6918, 0.6743], ["Si", 0.2516, 0.4955, 0.6484], ["O", 0.9945, 0.4456, 0.5695], ["O", 0.1664, 0.4419, 0.4754], ["O", 0.0056, 0.6163, 0.519], ["O", 0.531, 0.8738, 0.8181], ["Si", 0.1526, 0.1267, 0.8659], ["Si", 0.2637, 0.7478, 0.8644], ["O", 0.9009, 0.7862, 0.7436], ["O", 0.0484, 0.2488, 0.4975], ["Si", 0.3514, 0.4021, 0.8424]]}, "definitions": "The barrier for holes is the channel's valence edge less the insulator's, and that for electrons is the insulator's conduction edge less the channel's. By our own rule, the glass's valence edge passes over one filled level for every 20 anions, which in oxides usually puts it 0.2 to 0.7 eV under the highest, and with nitrogen can put it further. Its conduction edge passes over up to as many empty levels that are spread over fewer than ten atoms.", "run_times": ["r²SCAN and HSE06 on the channel's crystal in our DFT code (8 atoms): 40 s on 16 vCPUs (AMD EPYC).", "melt, quench and vibrations of the glass with PET-MAD, 6 runs (105 atoms): 878 to 936 s each on 4 vCPUs (Intel Xeon).", "r²SCAN relaxation of the glass in our DFT code, 6 runs (105 atoms): 92 to 231 s each on 16 vCPUs (AMD EPYC, Intel Xeon).", "levels of the glass in our DFT code, once with HSE06 and twice with dielectric-dependent PBE0, 6 runs (105 atoms): 227 to 608 s each on 16 vCPUs (AMD EPYC, Intel Xeon).", "melt and quench of the insulator on the channel with PET-MAD, 10 runs (239 atoms): 597 to 1,427 s each on 16 vCPUs (AMD EPYC, Intel Xeon).", "r²SCAN relaxation of the stack in our DFT code, 10 runs (239 atoms): 244 to 1,088 s each on 16 vCPUs (AMD EPYC, Intel Xeon)."]}